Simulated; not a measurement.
{"fragment": "SiHCl3", "formula": "SiHCl3", "covered_by": "Si*, 14 in the cell, or 13.4 a nm²", "face": "δ-Ni₂Si(100)", "about": "Part of a network of reactions for the thermal atomic layer deposition of Ni2Si on itself. The slab was cut from the crystal at rev-vdW-DF2's lattice (a = 5.016, b = 3.715, c = 7.040 Å), and is 6.9 Å thick, with its lowest 44% of atoms held and Ni outermost. In rev-vdW-DF2 it had the lowest surface energy, by only 1 to 3%, of 57 endings of 9 low-index faces that aren't polar, each in its smallest cell, at chemical potentials midway between those of the film's equilibria with its two neighbouring solids. In rev-vdW-DF2's tests of this slab with Cl, CO and an adatom, a finer k-mesh than the energies' moved an energy of adsorption by up to 0.007 eV (0.5%), a wider cell (where the site was the same) by 0.009 eV (0.7%), and more held layers by 0.07 eV (5.0%), where the percentages are of those energies' mean size. The film is taken to be this form of the crystal, though it may grow in another, or be amorphous.", "method": "Plane-wave PAW DFT in our DFT code. rev-vdW-DF2 made the structures and vibrations, from starts that learned potentials proposed, and r²SCAN+rVV10, optB88-vdW and RPBE are single points on those structures. optB88-vdW is close kin to rev-vdW-DF2, so their agreement shows little. RPBE has no dispersion, so it binds large fragments too weakly, to the slab and to each other. A star marks what is adsorbed. Energies are electronic, with no zero-point energy unless they say so. PET-MAD ran with D3 dispersion. The slab is Ni48Si24, with its lowest 32 atoms held, in a cell of 1.05 nm² by 27.5 Å, with a dipole correction. Its k-mesh is 2×2 shifted for structures and 3×3 for energies, which are extrapolated from a Gaussian smearing of 0.2 eV. Each energy had a search for lower electronic states. rev-vdW-DF2's also tested for a magnet, and the other methods have spin only where it found one. In a bond or a structure the slab's atoms are marked (s) and the layer's (l), and z is from the slab's highest atom under the layer alone. Atoms count as bonded within 1.22 times the sum of their covalent radii plus 0.1 Å, and hollows of different stacking aren't told apart. Wavenumbers are with the slab held still, so by the reduced mass the stretch of a bond to one of its atoms is too low, by up to about half where that atom is much the lighter. The layer is held still too, so the stretch of a heavy atom's bond to one of its light atoms can be several times too low. The layer serves as the surface. Its atoms stay near their places in the lowest arrangement found in which all touch the slab, and none of the slab's moves by over about 1.8 Å. Each energy is taken against that layer alone. Whatever the equation names is added to the whole layer. Whether such a layer would form, or last at a process's temperature, isn't tested here.", "the_layer_alone_in_rev-vdW-DF2": {"copies_by_their_bonds": {"Si to 2 Ni": 4, "Si to 3 Ni and 2 Si": 4, "Si to 2 Ni and 1 Si": 2, "Si to 3 Ni and 1 Si": 2, "Si to 1 Ni": 2}, "contacts_of_bonding_length_between_copies": {"Si–Si": 18}}, "known_errors": ["Against 9 binding energies of H, O and small molecules on Ru, Rh and Ir, derived from measurements, the mean absolute error was 0.33 eV (29% of the mean size) in rev-vdW-DF2, 0.49 (43%) in r²SCAN+rVV10, 0.33 (29%) in optB88-vdW and 0.29 (25%) in RPBE. In rev-vdW-DF2, all of them were too strong. RPBE's error is mostly that of NH₃ and two alkanes, which it binds too weakly or not at all. In rev-vdW-DF2, 7 differences between them of over 0.2 eV (0.61 on average) were 25% off, and 100% had the right sign. So rev-vdW-DF2 missed our pass mark (0.2 eV and 25%, with differences under 50% off and 85% right in sign). Trends between faces are barely tested. No measured case had a halogen, a precursor or a large ligand, or was on Mo or a compound.", "That check is of clean faces. Among spectators only two values were checked, water's binding among O on Ru and CO's barrier to burning among O on Rh (with 0.44 of a layer, against the measured 0.5), and the mean absolute error was 0.18 eV (20% of the mean size) in rev-vdW-DF2, 0.33 (37%) in r²SCAN+rVV10, 0.18 (21%) in optB88-vdW and 0.27 (30%) in RPBE. These are too few for a pass.", "A lower arrangement may exist. A fragment that is no step's reactant has seldom had such a start.", "Of 161 random states and tops on covered faces, a search twice as long from another seed found one lower by over 0.1 eV for 29 (18%), by 1.12 eV at most, and only a higher one for 25. It found one for 1 of the 2 that had none.", "In 14 random cases with no spin in the narrower cells, VASP's r²SCAN+rVV10 gave the saddles' heights over their two ends within 0.008 eV of this program's on average (1.0% of their mean size), and 0.04 eV at worst."], "search": "The learned potential PET-MAD relaxed 112 starts, and then 64 changes to the lowest. The starts brought the free molecule down onto the layer, so a lower form may lie behind a barrier. Another learned potential relaxed the lowest again, with more starts. DFT relaxed 5 of the proposed structures.", "reaction": "SiHCl3(g) → SiHCl3*", "its_energy_eV": {"covered": {"rev-vdW-DF2": -0.48, "r²SCAN+rVV10": -0.48, "optB88-vdW": -0.58, "RPBE": 0.29, "range": "0.87 eV, 190% of their mean size (0.10 eV without RPBE)", "signs": "differ, but only by RPBE's"}, "clean": {"rev-vdW-DF2": -1.57, "r²SCAN+rVV10": -1.81, "optB88-vdW": -1.52, "RPBE": -0.62}}, "rise_from_the_clean_face_eV": {"rev-vdW-DF2": 1.09, "r²SCAN+rVV10": 1.33, "optB88-vdW": 0.94, "RPBE": 0.91, "range": "0.42 eV, 39% of their mean size (0.39 eV without RPBE)", "signs": "agree"}, "in_rev-vdW-DF2": {"bonded": "no bond to the slab", "bonded_on_the_clean_face": "Cl to 1 Ni; Si to 1 Ni; H to 1 Ni", "bonds_to_the_slab_Å": "none, and the nearest contact is 2.97 Å", "own_bonds_Å": {"Cl1–Si2": 2.04, "Si2–H3": 1.48, "Si2–Cl4": 2.04, "Si2–Cl5": 2.04}, "bader_charge_e": -0.06, "bader_charges_e": {"Cl1": -0.74, "Si2": 2.79, "H3": -0.64, "Cl4": -0.74, "Cl5": -0.74}, "work_function_eV": {"the_layer_alone": 4.92, "with_it": 5.02}, "wavenumbers_cm-1": "15 20 24 37 42 44 163 164 239 461 565 569 744 758 2191", "structure_Å": "Cl1 0.00 0.00 4.86; Si2 -0.55 1.85 4.18; H3 -0.56 1.84 2.70; Cl4 0.79 3.25 4.82; Cl5 -2.42 2.33 4.85"}, "notes": ["SiHCl3* is bound differently on the clean face (Cl to 1 Ni; Si to 1 Ni; H to 1 Ni), so the two faces' values are of unlike states."], "doubts": ["Some of these results are doubtful; see the notes after them."], "notes_on_the_results": {"doubts": ["In rev-vdW-DF2 3 of 5 starts of SiHCl3* on the clean face didn't stay as they were. The lowest of those became SiCl3* + H*, 0.17 eV below the given state, which may be short-lived.", "On PET-MAD 28 of 112 starts of SiHCl3* on the clean face broke up, so it may split as it lands. Its state is only the lowest that stayed whole."]}, "run_times": ["a search for a fragment's layers with the learned potential PET-MAD (97 atoms): 3,870 s on 16 vCPUs (AMD EPYC).", "anneals by molecular dynamics, and relaxations with a learned potential, and not DFT (86 atoms): 100 s on one shared H100.", "relaxations with a learned potential, and not DFT, 2 runs (86 to 91 atoms): 1 to 12 s each on one shared H100.", "rev-vdW-DF2 relaxation of a slab in our DFT code, 9 runs (86 to 91 atoms): 56 to 375 s each on 16 vCPUs (AMD EPYC, Intel Xeon).", "rev-vdW-DF2 single point on a slab in our DFT code, with a search for lower electronic states, 4 runs (86 to 91 atoms): 29 to 632 s each on 16 vCPUs (AMD EPYC, Intel Xeon).", "a search for a fragment's poses with the learned potential PET-MAD (91 atoms): 746 s on 16 vCPUs (Intel Xeon).", "r²SCAN+rVV10 single point on a slab in our DFT code, with a search for lower electronic states, 2 runs (86 to 91 atoms): 136 to 289 s each on 16 vCPUs (AMD EPYC).", "optB88-vdW single point on a slab in our DFT code, with a search for lower electronic states, 2 runs (86 to 91 atoms): 50 to 109 s each on 16 vCPUs (AMD EPYC, Intel Xeon).", "RPBE single point on a slab in our DFT code, with a search for lower electronic states, 2 runs (86 to 91 atoms): 48 to 68 s each on 16 vCPUs (AMD EPYC, Intel Xeon).", "rev-vdW-DF2 force constants of an adsorbate by finite differences in our DFT code (91 atoms): 670 s on 16 vCPUs (Intel Xeon)."]}